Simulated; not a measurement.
{"formula": "HfP2S8", "space_group": "P-4n2", "property": "lattice thermal conductivity", "of": {"temperature_K": 600}, "method": {"name": "the phonons' Boltzmann equation by relaxation times, with three-phonon and isotope scattering, and wave-like tunnelling between branches, on forces from r²SCAN+rVV10", "program": "The DFT code and phono3py 4.13, with our own scripts for the force constants", "known_error": "In our tests near 300 K, some in PBEsol, crystals that were too anharmonic for this method or had imaginary modes came out at 0.3 to 4 times the measured value."}, "notes": ["The crystal is taken as perfectly ordered, and any mixing of its elements on one kind of site, as in a solid solution, would usually lower the conductivity, and greatly if their masses differ widely.", "An element's sites are numbered in the order in which the structure lists them.", "Wavevectors q are in the reciprocal axes of the conventional cell.", "The values leave out spin–orbit coupling.", "The remaining notes are on the crystal's structure and ground state.", "The gap in r²SCAN+rVV10 is typically 20 to 30% too narrow, by our tests."], "caution": "Some of these results are doubtful; see the notes after them.", "values": {"conductivity_W_per_m_K": null}, "structure": {"cell": {"a": 12.376, "c": 7.199}, "sites": [["Hf", "4f", 0.095, 0.405, 0.25], ["P", "8i", 0.0745, 0.1688, 0.0764], ["S", "8i", 0.0057, 0.7822, 0.3002], ["S", "8i", 0.0198, 0.8564, 0.8363], ["S", "8i", 0.0577, 0.5606, 0.4887], ["S", "8i", 0.1848, 0.2774, -0.0021]], "relaxed_in": "r²SCAN+rVV10", "starting_structure": "a guess, made by putting other elements into another crystal's structure, and relaxing or resizing it with learned potentials"}, "ground_state": {"method": "r²SCAN+rVV10", "program": "dft", "energy_above_hull_meV_per_atom": 3, "magnetic_order": "none"}, "notes_on_the_results": {"notes": ["The conductivity isn't settled, since the fitted force constants give imaginary phonons, among them one of 2i cm⁻¹ at q = (1/6, 0, 0) (in the Brillouin zone of P-4n2), moving the atoms mostly along c, with 52% of its kinetic energy on S (13% on S1 and 13% on S3), 35% on Hf and 12% on P, which may be the fit's error or a real instability.", "With the imaginary modes simply left out, phono3py gives 0.90 W/(m K) at 600 K, as a mean over directions, with principal values from 0.56 to 1.1. That is by relaxation times and tunnelling, and without four-phonon scattering. It may be far off, and counts as no value. In our test in DFT, five real crystals with modes of up to 110i cm⁻¹ came out at 0.3 to 1.9 times their measured conductivities.", "In its harmonic spectrum, by frozen waves, a mode at Γ or on the zone's boundary is too soft, beside the calculation's noise, to be sure of its frequency or that it's real."]}, "run_times": {"this_property": ["Drawing of randomly displaced supercells: 2 s on 4 vCPUs (AMD EPYC).", "r²SCAN+rVV10 single point, 40 runs: from 23 s (220 atoms, 1 k-point) to 5.8 min (220 atoms, 2×2×2 k-mesh) on 16 vCPUs (Intel Xeon), summing to 46 min.", "r²SCAN DFPT permittivity and Born charges with their ground state (44 atoms, 16 k-points, further k-points of its own for the field's response): 93 s on 16 vCPUs (Intel Xeon).", "phono3py, harmonic phonons, after a fit of force constants to given forces (44 atoms, 63 q-points): 2.5 min on 16 vCPUs (AMD EPYC).", "phono3py, phonon Boltzmann transport by relaxation times with three-phonon scattering, after a fit of force constants to given forces (44 atoms, 63 q-points): 2.8 min on 16 vCPUs (AMD EPYC).", "Together these used 14 vCPU-hours."]}}